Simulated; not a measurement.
{"formula": "K2AgSb", "space_group": "Cmcm", "property": "effective masses", "method": {"name": "r²SCAN+rVV10 without spin–orbit coupling or phonons, as the bare bands' conductivity masses, averaged over each edge's carriers at 300 K", "program": "The DFT code and BoltzTraP2 26.3.1", "known_error": "In our tests against HSE06 with spin–orbit coupling, r²SCAN's mean masses were 8% off for the electrons of 12 semiconductors and 13% off for the holes of nine, which were mostly too light."}, "notes": ["A carrier's mass is the harmonic mean over directions.", "The distance to the next band is the least at one k-point, among the states within 0.1 eV of the edge.", "Spin–orbit coupling on its heavy atoms can change the masses markedly.", "Coordinates of k are in the reciprocal axes of the conventional cell.", "The remaining notes are on the crystal's structure and ground state.", "The gap in r²SCAN+rVV10 is typically 20 to 30% too narrow, by our tests."], "values": {"electron_mass_mₑ": 0.41, "electron_masses_by_direction_mₑ": {"along c": 0.2, "along a": 0.74, "along b": 0.97}, "electron_density_of_states_mass_mₑ": 0.51, "effective_density_of_conduction_states_at_300_K_per_cm3": 9.2e+18, "conduction_bottom_at": "Γ", "distance_to_the_next_conduction_band_eV": 0.22, "hole_mass_mₑ": 2.0, "hole_masses_by_direction_mₑ": {"along c": 1.9, "along a": 1.9, "along b": 2.2}, "hole_density_of_states_mass_mₑ": 1.9, "effective_density_of_valence_states_at_300_K_per_cm3": 6.7e+19, "valence_top_at": "zone-boundary point k = (1, 0, 0)", "distance_to_the_next_valence_band_eV": 0.29}, "structure": {"cell": {"a": 10.384, "b": 8.28, "c": 6.201}, "sites": [["K", "8g", 0.1718, 0.3523, 0.25], ["Ag", "4a", 0, 0, 0], ["Sb", "4c", 0, 0.7338, 0.25]], "relaxed_in": "r²SCAN+rVV10", "starting_structure": "a calculated one from the Open Quantum Materials Database"}, "ground_state": {"method": "r²SCAN+rVV10", "program": "dft", "energy_above_hull_meV_per_atom": 0, "magnetic_order": "none"}, "run_times": {"this_property": ["r²SCAN+rVV10 single point with band energies (8 atoms, 36 k-points, bands at 45 k-points): 15 s on 4 vCPUs (Intel Xeon).", "r²SCAN+rVV10 single point with band energies, 5 runs (8 atoms, 36 k-points): from 4 s (bands at 90 k-points) to 23 s (bands at 255 k-points) on 16 vCPUs, summing to 75 s.", "BoltzTraP2, band interpolation and Boltzmann transport (8 atoms, 7 bands, 620 irreducible k-points): 17 s on 4 vCPUs (AMD EPYC).", "Together these used 22 vCPU-minutes."]}}